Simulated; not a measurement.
{"formula": "Rb2LiGaAs2", "space_group": "Ibam", "property": "band gap under pressure", "method": {"name": "r²SCAN+rVV10, from cells of slightly less and more volume with the shape and atoms relaxed, at 0 K", "program": "dft", "known_error": "In our tests of r²SCAN on nine mostly stiff crystals without moments, the gap's dE/d ln V was on average 1.0 eV from the measured one and its dE/dP 7 meV per GPa, though a soft crystal's error per GPa can be many times that."}, "notes": ["The remaining notes are on the crystal's structure and ground state.", "The gap in r²SCAN+rVV10 is typically 20 to 30% too narrow, by our tests."], "caution": "Some of these results are doubtful; see the notes after them.", "values": {"gap_slope_with_pressure_meV_per_GPa": null, "gap_slope_with_log_volume_eV": null, "least_direct_gap_slope_with_log_volume_eV": null, "hydrostatic_bulk_modulus_GPa": 25.8}, "structure": {"cell": {"a": 6.392, "b": 15.546, "c": 6.399}, "sites": [["Rb", "8j", 0.232, 0.1723, 0], ["Li", "4a", 0, 0, 0.25], ["Ga", "4b", 0.5, 0, 0.25], ["As", "8j", 0.2234, 0.4129, 0]], "relaxed_in": "r²SCAN+rVV10", "starting_structure": "a calculated one, made by putting other elements into a structure from the Materials Project or the Crystallography Open Database and relaxing it with the learned potential PET-OMat"}, "ground_state": {"method": "r²SCAN+rVV10", "program": "dft", "energy_above_hull_meV_per_atom": 0, "band_gap_eV": 1.46, "magnetic_order": "none"}, "notes_on_the_results": {"notes": ["With 2% less and more volume (steps of 0.02 in ln V), and the shape and atoms relaxed, the pressure changes by +0.55 and −0.49 GPa, which is a bulk modulus of 25.8 GPa. Each 1% of volume changes a by 0.30%, b by 0.44% and c by 0.27%.", "The r²SCAN+rVV10 gap changes by +11 meV when squeezed and by −33 meV when stretched. Those make no single slope. The squeezed side alone gives a dE/d ln V of −0.56 eV and the stretched side −1.65, and neither counts as a result.", "The least direct gap changes by +73 meV when squeezed and by −89 meV when stretched. Those make no single slope. The squeezed side alone gives a dE/d ln V of −3.64 eV and the stretched side −4.43, and neither counts as a result."]}, "run_times": {"this_property": ["r²SCAN+rVV10 relaxation in a fixed cell, 8 runs (12 atoms, 120 k-points): from 8 s (1 step) to 18 s (3 steps) on 16 vCPUs, summing to 98 s.", "r²SCAN+rVV10 single point with band energies, 3 runs (12 atoms, 32 k-points): from 20 s (bands at 33 k-points) to 23 s (bands at 32 k-points) on 4 vCPUs (Intel Xeon), summing to 65 s.", "Together these used 30 vCPU-minutes."]}}